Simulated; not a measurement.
{"material": "amorphous Si₂N₂O", "defect": "Pd in place of Si", "method": "These results are calculated by density functional theory, in the hybrid HSE06 unless a key names another functional. The film is modelled by 6 periodic cells, with no surface, which were chosen from 32 for a low energy, a wide gap and few dangling bonds. First the learned potential PET-MAD-S 1.6 quenched 1 from the melt at about 60 K/ps, with springs to keep hot anions from pairing; learned NEP potentials quenched 5 from the melt at about 4 K/ps and a chosen density, with springs against gas molecules, and the learned PET-MAD-S 1.6 annealed those. r²SCAN then aged each by keeping whichever of over 100 local disturbances lowered it, and r²SCAN+rVV10 relaxed it to zero stress. Plain r²SCAN then relaxed its atoms once more. Each site is a random Si atom of a cell. The film only relaxes about the defect, and isn't melted or annealed with it, so an impurity that was there during growth may be bonded otherwise. Our plane-wave PAW DFT code relaxed each charge at fixed volume and spin, first in r²SCAN (500 eV) from distorted starts and from the neighbouring charges' structures, and then in HSE06 (450 eV) from the best of those, at the k-point (¼, ¼, ¼), with Γ too for the band edges. Spin–orbit coupling and zero-point motion are left out. Charged cells have Kumagai and Oba's correction, and vertical levels that of Gake et al., both in our own code, with the film's dielectric constants from perturbation theory in r²SCAN, at Γ in one to three of its cells. A carrier that is trapped away from the defect gets a point charge of its own, even in a neutral cell. Where such a neutral has one pair and no spin, the defect's point charge is shifted by the dipole of the ions' moves. With a distant carrier the correction is rough, and can be off by more than the error stated below.", "known_error": "In our tests, mostly on vacancies, H and main-group guests in oxides and nitrides, a site's thermodynamic level in HSE06 moved by 0.05 eV in VASP at the same structures (root mean square), by 0.2 in a cell four times as large, and by 0.2 with 60% more starts, which moved a mean of six sites by 0.1. Most hardly moved, and a few by 1 eV or more. Those starts moved HSE06's vertical levels by 0.4 eV, and formation energies in both HSE06 and r²SCAN by 0.2, apart from two sites in Si₃N₄. Where we compared them, HSE06's gaps of such cells lay from about 1.5 eV under measured ones (SiO₂ and AlN) to about 1 over (Nb₂O₅), so whether a level near an edge is in a real film's gap isn't settled.", "check_against_measurements": "We found no measured level of an identified defect in an amorphous nitride. In HSE06, eleven vertical levels in amorphous oxides were 0.9 eV from measured absorption, photoemission and detrapping energies (root mean square), which misses our bar of 0.6, though an absorption also has the attraction that these leave out. The error in a change was 1.2 eV, against 2.1 for predicting none. HSE06's thermodynamic levels in two silicate glasses failed against redox potentials in melts: under 80% of pairs were in order, and changes were worse than predicting none. A melt compensates each charge and these cells don't, and the errors follow the defect's charge, by about 1 eV for each unit.", "definitions": "A level is the Fermi level at which two relaxed charges are equal in energy, whatever barrier lies between them. A vertical level keeps the atoms of its first charge, and has no attraction between electron and hole. Each method's edges are its own highest filled and lowest empty levels of the same cell with nothing added. They can be tail states, and they and the film's own traps can lie on the miscoordinated atoms that a fast quench leaves. U is the level at which a charge gains an electron less that at which it loses one. It is given only at sites where every carrier is on or beside the defect, and the spin on the Pd changes in both steps with no bond between anions made or broken, so its mean needn't be the difference of the mean levels. A carrier counts as spread if under about half of it lies in a sphere of 15 atoms' volume. So small a cell can't hold a shallow, hydrogen-like state. A state with no unpaired electron is spin-restricted. Each method has its own state of each charge, which is the lowest that it found before any correction, except that one with a spread carrier has to be 0.7 eV lower to count, and one with a carrier trapped elsewhere 0.5 eV. Charges that weren't tried can be lower, as the film itself can trap further carriers. A bond is any contact within 0.45 Å of the covalent radii's sum that no third atom bridges at over 80°. But two cations, or two anions, that have two N or O neighbours in common count as bonded only if they share a filled orbital near the gap. Formation energies have the Fermi level at the method's own valence edge, and exchange atoms with fcc Pd and Si. They leave out what the glass itself gained, where undoing the defect shows a gain. If the Pd held all the change, its formal valence would be the charge plus 4. An atom's spin or share is that in its Voronoi cell. Where a state lists contacts between the film's cations, two that have an N or O neighbour in common appear only if they share a filled orbital near the gap. A real bond can be missing from that list.", "charges_tried": ["+1", "0", "−1", "−2"], "charges_left_out_as_too_large_for_the_cell": ["−3", "−4"], "site": "1 of 6", "place_angstrom": [5.65, 3.52, 0.91], "bonds_of_the_Si_that_was_there_in_r2scan": "N at 1.75, N at 1.75, N at 1.77, N at 1.81 Å", "the_host_cells_atoms_by_number_of_bonds_in_r2scan": {"N": {"3": 44}, "O": {"2": 22}, "Si": {"4": 44}}, "structure_before_relaxing_made_from_the_r2scan_host": {"lattice_angstrom": [[11.022, -0.137, 0.061], [-0.137, 10.921, 0.035], [0.061, 0.035, 10.791]], "positions_angstrom": {"N1": [3.45, 0.89, 3.95], "N2": [7.99, 3.3, 9.17], "N3": [1.53, 9.65, 4.34], "N4": [6.12, 5.06, 7.89], "N5": [3.49, 0.44, 9.02], "N6": [10.26, 2.83, 3.14], "N7": [5.55, 7.4, 6.23], "N8": [6.37, 1.04, 4.39], "N9": [5.03, 4.61, 10.49], "N10": [3.64, 9.05, 10.58], "N11": [4.93, 0.68, 6.58], "N12": [4.88, 2.7, 8.5], "N13": [4.54, 2.79, 2.05], "N14": [6.62, 2.12, 0.44], "N15": [1.38, 8.79, 1.58], "N16": [0.16, 9.2, 6.72], "N17": [6.08, 4.74, 2.17], "N18": [4.64, 6.94, 9.14], "N19": [0.5, 1.02, 10.42], "N20": [4.67, 9.4, 4.94], "N21": [1.73, 7.89, 9.53], "N22": [10.86, 1.03, 7.78], "N23": [0.22, 6.28, 5.93], "N24": [6.95, 2.76, 6.6], "N25": [2.53, 2.38, 7.16], "N26": [7.3, 9.43, 4.46], "N27": [10.36, 9.59, 9.31], "N28": [8.84, 5.11, 7.34], "N29": [10.56, 7.89, 3.03], "N30": [3.05, 0.75, 0.91], "N31": [2.53, 7.8, 6.18], "N32": [8.3, 6.75, 2.13], "N33": [10.37, 7.36, 0.24], "N34": [9.1, 0.98, 10.05], "N35": [9.21, 7.87, 5.26], "N36": [0.75, 1.43, 5.12], "N37": [8.6, 5.72, 10.04], "N38": [2.05, 6.96, 3.7], "N39": [0.64, 3.85, 7.04], "N40": [9.26, 0.19, 4.24], "N41": [9.79, 4.44, 0.94], "N42": [3.1, 6.57, 0.95], "N43": [4.09, 9.12, 7.78], "N44": [10.11, 7.2, 8.21], "O45": [8.88, 10.09, 6.84], "O46": [9.87, 9.85, 1.2], "O47": [10.54, 3.34, 9.5], "O48": [2.37, 10.61, 6.56], "O49": [6.84, 0.93, 8.58], "O50": [6.06, 7.17, 3.55], "O51": [3.49, 4.93, 3.18], "O52": [5.25, 3.57, 4.64], "O53": [3.29, 4.76, 8.22], "O54": [2.64, 5.07, 5.75], "O55": [0.96, 5.16, 2.22], "O56": [7.74, 3.3, 3.99], "O57": [2.48, 2.73, 9.91], "O58": [1.22, 2.88, 1.32], "O59": [0.76, 0.7, 2.84], "O60": [7.61, 0.08, 2.02], "O61": [5.17, 0.2, 2.26], "O62": [9.73, 3.52, 5.61], "O63": [5.55, 10.76, 10.72], "O64": [5.86, 6.99, 0.84], "O65": [9.43, 5.41, 3.97], "O66": [7.38, 7.38, 8.23], "Si67": [5.92, 6.76, 7.84], "Si68": [9.25, 3.81, 4.11], "Si69": [10.39, 4.69, 6.56], "Si70": [5.9, 1.73, 7.52], "Si71": [6.59, 2.67, 4.93], "Si72": [6.59, 6.4, 2.18], "Si73": [6.31, 0.56, 1.16], "Si74": [4.82, 4.06, 3.15], "Si75": [1.79, 0.45, 4.12], "Si76": [10.37, 7.54, 6.53], "Si77": [-0.01, 8.1, 9.4], "Si78": [3.89, 10.71, 10.58], "Si79": [7.62, 0.06, 3.66], "Si80": [3.29, 2.1, 8.67], "Si81": [8.79, 9.6, 5.28], "Si82": [3.92, 1.23, 2.32], "Si83": [9.26, 6.14, 0.75], "Si84": [4.81, 4.37, 8.78], "Si85": [4.87, 0.24, 4.88], "Si86": [9.22, 4.12, 10.12], "Si87": [6.03, 8.3, 4.73], "Si88": [10.08, 10.69, 10.61], "Si89": [1.87, 6.44, 5.35], "Si90": [4.15, 8.36, 6.25], "Si91": [1.65, 9.28, 5.99], "Si92": [9.28, 7.0, 3.66], "Si93": [0.86, 2.12, 6.69], "Si94": [7.5, 4.04, 7.65], "Si95": [10.61, 1.26, 3.86], "Si96": [2.34, 4.12, 7.06], "Si97": [3.67, 10.72, 7.55], "Si98": [4.69, 6.29, 10.82], "Si99": [10.53, 1.73, 9.34], "Si100": [10.69, 8.48, 1.47], "Si101": [2.33, 8.04, 0.41], "Si102": [8.66, 6.42, 8.5], "Si103": [7.6, 1.76, 9.76], "Si104": [0.05, 3.86, 1.82], "Si105": [10.28, 10.24, 7.7], "Si106": [1.23, 8.39, 3.25], "Si107": [1.76, 1.75, 0.3], "Si108": [2.42, 5.86, 2.42], "Si109": [3.47, 8.23, 9.07], "Pd110": [5.65, 3.52, 0.91]}}, "gap_in_hse06_ev": 5.14, "gap_in_r2scan_ev": 4.16, "levels": [{"charges": "+1/0", "above_valence_edge_in_hse06_ev": 0.92, "below_conduction_edge_in_hse06_ev": 4.22, "above_valence_edge_in_r2scan_ev": 0.13, "notes_on_hse06": ["Here the spin changes on the atoms beside the Pd, and hardly on the Pd itself."]}, {"charges": "0/−1", "above_valence_edge_in_hse06_ev": 1.4, "below_conduction_edge_in_hse06_ev": 3.74, "above_valence_edge_in_r2scan_ev": 0.73}, {"charges": "−1/−2", "above_valence_edge_in_hse06_ev": 2.49, "below_conduction_edge_in_hse06_ev": 2.64, "above_valence_edge_in_r2scan_ev": 2.04}], "vertical_levels": [{"from_charge": "+1", "to_charge": "0", "above_valence_edge_in_hse06_ev": 1.87, "below_conduction_edge_in_hse06_ev": 3.27}, {"from_charge": "0", "to_charge": "+1", "above_valence_edge_in_hse06_ev": 0.15, "below_conduction_edge_in_hse06_ev": 4.98}, {"from_charge": "0", "to_charge": "−1", "above_valence_edge_in_hse06_ev": 3.9, "below_conduction_edge_in_hse06_ev": 1.23}, {"from_charge": "−1", "to_charge": "0", "above_valence_edge_in_hse06_ev": 0.42, "below_conduction_edge_in_hse06_ev": 4.71}, {"from_charge": "−1", "to_charge": "−2", "above_valence_edge_in_hse06_ev": 3.2, "below_conduction_edge_in_hse06_ev": 1.93}, {"from_charge": "−2", "to_charge": "−1", "above_valence_edge_in_hse06_ev": 1.82, "below_conduction_edge_in_hse06_ev": 3.32}], "states_in_hse06": [{"charge": "+1", "unpaired_electrons": 1, "carriers": "on or beside the defect", "lowest_of_the_charges_tried_at_fermi_levels": "below 0.92 eV", "formation_energy_in_r2scan_ev": 6.41, "correction_included_in_hse06_ev": 0.36, "bonds_of_the_added_Pd": "N at 1.95, N at 2.15, N at 2.26, N at 2.29, N at 2.55 Å", "new_bonds_between_anions": ["N9–N18 at 1.50 Å"], "atoms_with_most_spin": [{"atom": "N14", "spin": 0.75, "from_the_added_atom_angstrom": 1.9, "bonds": "Si at 1.78, Si at 1.86, Pd at 1.95 Å"}], "other_minima": [{"uncorrected_energy_over_this_in_hse06_ev": -0.28, "unpaired_electrons": 1, "carriers": "some trapped elsewhere in the film"}, {"uncorrected_energy_over_this_in_hse06_ev": 0.15, "unpaired_electrons": 1}, {"uncorrected_energy_over_this_in_hse06_ev": 1.02, "unpaired_electrons": 1}, {"uncorrected_energy_over_this_in_hse06_ev": 1.24, "unpaired_electrons": 3}], "unpaired_electrons_tried_in_either_method": [1, 3, 5], "starts": {"HSE06": 8, "r²SCAN": 42}, "largest_force_ev_per_angstrom": 0.028, "relaxed_positions_of_atoms_that_moved_over_0.15_angstrom": {"N1": [3.53, 0.8, 3.78], "N2": [7.66, 3.25, 9.17], "N4": [6.09, 5.14, 7.67], "N5": [3.68, 0.5, 9.17], "N7": [5.65, 7.53, 6.19], "N9": [4.84, 5.73, 9.86], "N11": [4.74, 0.78, 6.57], "N12": [4.84, 2.88, 8.49], "N13": [5.15, 2.41, 2.0], "N14": [7.67, 3.18, 0.79], "N17": [5.65, 5.22, 1.79], "N18": [4.8, 6.94, 8.97], "N24": [6.81, 2.87, 6.47], "N30": [2.83, 0.85, 0.96], "N34": [9.06, 0.81, 9.79], "N42": [3.07, 6.61, 1.18], "O47": [10.24, 3.26, 9.53], "O48": [2.32, 10.55, 6.75], "O49": [6.78, 0.85, 8.2], "O50": [6.12, 7.32, 3.58], "O51": [3.33, 4.47, 2.78], "O52": [5.29, 3.78, 4.31], "O53": [3.16, 4.88, 8.06], "O54": [2.57, 4.97, 5.63], "O55": [0.86, 5.2, 2.39], "O60": [7.56, 0.78, 2.22], "O61": [4.92, -0.13, 1.35], "O63": [6.39, 12.14, 10.71], "O64": [5.81, 7.47, 0.93], "O66": [7.52, 7.34, 8.21], "Si67": [6.07, 6.84, 7.7], "Si70": [5.78, 1.84, 7.4], "Si71": [6.49, 2.79, 4.8], "Si72": [6.63, 6.76, 2.16], "Si73": [6.66, 1.82, 1.36], "Si74": [4.87, 3.95, 2.75], "Si78": [3.77, 10.73, 10.85], "Si79": [7.62, 0.26, 3.76], "Si82": [4.05, 1.05, 2.14], "Si84": [4.7, 4.58, 8.5], "Si86": [8.97, 3.93, 10.39], "Si87": [6.06, 8.46, 4.75], "Si98": [4.74, 6.32, 11.5], "Si103": [7.55, 1.48, 9.46], "Si107": [1.64, 1.85, 0.3], "Si108": [2.36, 5.75, 2.51], "Pd110": [6.4, 4.38, -0.05]}}, {"charge": "0", "unpaired_electrons": 0, "carriers": "on or beside the defect", "lowest_of_the_charges_tried_at_fermi_levels": "above 0.92 eV and below 1.40 eV", "formation_energy_in_r2scan_ev": 6.54, "bonds_of_the_added_Pd": "N at 1.99, N at 2.20, N at 2.21, N at 2.31 Å", "new_bonds_between_anions": ["N9–N18 at 1.50 Å"], "other_minima": [{"uncorrected_energy_over_this_in_hse06_ev": 0.28, "unpaired_electrons": 0}, {"uncorrected_energy_over_this_in_hse06_ev": 0.55, "unpaired_electrons": 0}, {"uncorrected_energy_over_this_in_hse06_ev": 0.73, "unpaired_electrons": 2}], "unpaired_electrons_tried_in_either_method": [0, 2, 4], "starts": {"HSE06": 4, "r²SCAN": 55}, "largest_force_ev_per_angstrom": 0.031, "relaxed_positions_of_atoms_that_moved_over_0.15_angstrom": {"N1": [3.53, 0.81, 3.78], "N2": [7.6, 3.25, 9.18], "N4": [6.08, 5.13, 7.64], "N5": [3.67, 0.49, 9.17], "N7": [5.66, 7.53, 6.18], "N9": [4.8, 5.75, 9.83], "N11": [4.74, 0.77, 6.57], "N12": [4.82, 2.87, 8.48], "N13": [5.17, 2.4, 1.99], "N14": [7.7, 3.2, 0.87], "N17": [5.67, 5.22, 1.78], "N18": [4.78, 6.94, 8.93], "N24": [6.81, 2.86, 6.48], "N30": [2.84, 0.86, 0.95], "N34": [9.04, 0.79, 9.79], "N41": [9.95, 4.55, 1.0], "N42": [3.09, 6.61, 1.18], "O47": [10.18, 3.26, 9.55], "O48": [2.31, 10.55, 6.75], "O49": [6.77, 0.84, 8.22], "O50": [6.13, 7.31, 3.56], "O51": [3.37, 4.46, 2.78], "O52": [5.31, 3.77, 4.3], "O53": [3.16, 4.87, 8.05], "O54": [2.56, 4.97, 5.63], "O55": [0.91, 5.18, 2.47], "O60": [7.57, 0.78, 2.2], "O61": [4.88, -0.19, 1.39], "O63": [6.34, 12.07, 10.73], "O64": [5.83, 7.45, 0.91], "O66": [7.52, 7.31, 8.21], "Si67": [6.07, 6.82, 7.69], "Si70": [5.78, 1.83, 7.41], "Si71": [6.5, 2.78, 4.81], "Si72": [6.65, 6.73, 2.14], "Si73": [6.73, 1.88, 1.31], "Si74": [4.9, 3.94, 2.73], "Si78": [3.78, 10.72, 10.86], "Si79": [7.62, 0.27, 3.73], "Si82": [4.08, 1.05, 2.14], "Si84": [4.7, 4.57, 8.51], "Si86": [8.94, 3.9, 10.5], "Si87": [6.06, 8.45, 4.73], "Si98": [4.76, 6.3, 11.48], "Si102": [8.75, 6.29, 8.58], "Si103": [7.51, 1.48, 9.5], "Si107": [1.64, 1.85, 0.3], "Si108": [2.4, 5.74, 2.53], "Pd110": [6.37, 4.31, -0.1]}}, {"charge": "−1", "unpaired_electrons": 1, "carriers": "on or beside the defect", "lowest_of_the_charges_tried_at_fermi_levels": "above 1.40 eV and below 2.49 eV", "formation_energy_in_r2scan_ev": 7.28, "correction_included_in_hse06_ev": 0.14, "bonds_of_the_added_Pd": "N at 1.93, N at 2.00, N at 2.06, N at 2.23 Å", "atoms_with_most_spin": [{"atom": "Pd110", "spin": 0.46}, {"atom": "N9", "spin": 0.33, "from_the_added_atom_angstrom": 1.9, "bonds": "Si at 1.70, Si at 1.73, Pd at 1.93 Å"}], "other_minima": [{"uncorrected_energy_over_this_in_hse06_ev": 0.56, "unpaired_electrons": 1}, {"uncorrected_energy_over_this_in_hse06_ev": 1.41, "unpaired_electrons": 1}, {"uncorrected_energy_over_this_in_hse06_ev": 1.43, "unpaired_electrons": 3}], "unpaired_electrons_tried_in_either_method": [1, 3], "starts": {"HSE06": 5, "r²SCAN": 28}, "largest_force_ev_per_angstrom": 0.023, "relaxed_positions_of_atoms_that_moved_over_0.15_angstrom": {"N7": [5.61, 7.5, 6.12], "N9": [4.71, 4.8, 10.47], "N11": [4.86, 0.82, 6.59], "N12": [4.91, 2.93, 8.65], "N13": [4.69, 2.72, 2.01], "N14": [6.79, 1.74, 0.39], "N17": [5.54, 5.34, 2.26], "N18": [4.55, 6.81, 8.65], "N20": [4.64, 9.53, 5.0], "N21": [1.75, 7.68, 9.55], "N26": [7.31, 9.62, 4.71], "N27": [10.54, 9.52, 9.32], "N34": [9.16, 0.83, 9.87], "N42": [3.08, 6.54, 1.18], "O50": [6.16, 7.65, 3.45], "O51": [3.16, 4.59, 3.12], "O52": [5.2, 3.66, 4.53], "O53": [3.07, 4.79, 8.25], "O55": [0.77, 5.2, 2.18], "O56": [7.67, 3.46, 3.95], "O60": [7.61, -0.12, 2.14], "O63": [5.53, 10.5, 10.77], "O64": [5.85, 7.18, 0.78], "Si67": [5.98, 6.83, 7.67], "Si70": [5.84, 1.86, 7.55], "Si72": [6.56, 6.72, 2.2], "Si73": [6.36, 0.31, 1.18], "Si74": [4.7, 4.06, 3.02], "Si84": [4.65, 4.95, 8.75], "Si87": [6.04, 8.53, 4.78], "Si98": [4.76, 6.01, 11.65], "Si103": [7.65, 1.6, 9.68], "Si108": [2.26, 5.76, 2.51], "Si109": [3.48, 8.1, 8.99], "Pd110": [5.26, 2.97, 0.04]}}, {"charge": "−2", "unpaired_electrons": 0, "carriers": "on or beside the defect", "lowest_of_the_charges_tried_at_fermi_levels": "above 2.49 eV", "formation_energy_in_r2scan_ev": 9.32, "correction_included_in_hse06_ev": 0.83, "bonds_of_the_added_Pd": "N at 2.00, N at 2.06, N at 2.08, N at 2.28 Å", "other_minima": [{"uncorrected_energy_over_this_in_hse06_ev": 0.53, "unpaired_electrons": 0}, {"uncorrected_energy_over_this_in_hse06_ev": 1.28, "unpaired_electrons": 2}], "unpaired_electrons_tried_in_either_method": [0, 2], "starts": {"HSE06": 5, "r²SCAN": 32}, "largest_force_ev_per_angstrom": 0.013, "relaxed_positions_of_atoms_that_moved_over_0.15_angstrom": {"N7": [5.62, 7.49, 6.12], "N9": [4.66, 4.8, 10.48], "N12": [4.94, 2.91, 8.63], "N13": [4.73, 2.74, 2.02], "N14": [6.93, 1.66, 0.43], "N17": [5.53, 5.36, 2.29], "N18": [4.57, 6.82, 8.65], "N21": [1.77, 7.65, 9.55], "N22": [11.05, 0.97, 7.79], "N26": [7.31, 9.63, 4.78], "N27": [10.59, 9.51, 9.32], "N34": [9.21, 0.79, 9.8], "N42": [3.09, 6.58, 1.22], "O45": [9.01, 10.1, 6.95], "O50": [6.21, 7.68, 3.45], "O51": [3.16, 4.59, 3.13], "O52": [5.21, 3.67, 4.54], "O53": [3.11, 4.8, 8.22], "O55": [0.78, 5.2, 2.18], "O56": [7.68, 3.46, 3.96], "O60": [7.59, -0.24, 2.18], "O63": [5.52, 10.49, 10.77], "O64": [5.85, 7.18, 0.79], "Si67": [5.99, 6.82, 7.68], "Si72": [6.56, 6.72, 2.2], "Si73": [6.39, 0.27, 1.17], "Si74": [4.71, 4.07, 3.02], "Si80": [3.38, 2.22, 8.74], "Si84": [4.66, 4.95, 8.81], "Si87": [6.05, 8.53, 4.79], "Si98": [4.76, 5.98, 11.64], "Si103": [7.67, 1.56, 9.7], "Si105": [10.44, 10.2, 7.75], "Si108": [2.27, 5.77, 2.51], "Si109": [3.49, 8.1, 9.0], "Pd110": [5.39, 2.97, 0.06]}}]}